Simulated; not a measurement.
{"formula": "Ce3AlC", "space_group": "Pm-3m", "property": "plasma frequency and Fermi velocity", "method": {"name": "r²SCAN", "program": "The DFT code and BoltzTraP2 26.3.1", "known_error": "In our tests on 28 metals, its plasma frequencies missed the measured ones by 13% in the median and were mostly too high, most of all in the magnets Fe and FeSn, at 1.7 and 2.6 times the measured."}, "notes": ["BoltzTraP2 interpolated the bands from 84 irreducible k-points. The sums over the Fermi surface are at 300 K, without spin–orbit coupling. The plasma frequency is Drude's, unscreened. All electrons are taken to have one mean free path λ, which isn't calculated. Correlations that make electrons heavier are left out.", "These are the figures of the magnetic order that is given, and can change much with that order.", "Where Ce's 4f states lie at the Fermi level, their correlation can make the real velocity and plasma frequency far lower.", "The remaining notes are on the crystal's structure and ground state.", "r²SCAN leaves the 4f electron of trivalent Ce at the Fermi level, which can make an insulator a metal. A partly filled 4f shell has several states in r²SCAN, and a calculation can end in one that is up to 0.1 eV per atom above the lowest.", "r²SCAN can give a metal moments that are too large, or that the real one lacks, and can choose the wrong order."], "values": {"plasma_frequency_eV": 2.19, "rms_fermi_velocity_1e5_m_per_s": 2.24, "resistivity_times_mean_free_path_1e-16_ohm_m2": 27.3, "spin_polarisation_of_current_percent": -40}, "structure": {"cell": {"a": 4.986}, "sites": [["Ce", "3c", 0, 0.5, 0.5], ["Al", "1a", 0, 0, 0], ["C", "1b", 0.5, 0.5, 0.5]], "relaxed_in": "r²SCAN", "starting_structure": "a calculated one from the Materials Project"}, "ground_state": {"method": "r²SCAN", "program": "dft", "energy_above_hull_meV_per_atom": 0, "magnetic_order": "ferromagnetic"}, "notes_on_the_results": {"notes": ["The mean plasma frequency is 1.20 eV for the majority spin and 1.84 eV for the minority spin, which add in squares. In these sums the two spins have 0.65 and 0.25 states per eV and atom, with root-mean-square velocities of 1.45 and 3.55 × 10⁵ m/s. With one relaxation time, the current's spin polarisation is 40%, in favour of the minority spin."]}, "run_times": {"this_property": ["r²SCAN single point with band energies, 2 runs (5 atoms, 1,024 k-points, spin-polarised): 46 s (bands at 40 k-points) and 51 s (bands at 84 k-points) on 4 vCPUs (AMD EPYC).", "r²SCAN single point with band energies (5 atoms, 1,024 k-points, bands at 320 k-points, spin-polarised): 38 s on 16 vCPUs (AMD EPYC).", "BoltzTraP2, band interpolation and Boltzmann transport, 2 runs (5 atoms, 19 bands): 6 s (84 irreducible k-points) and 7 s (40 irreducible k-points) on 4 vCPUs (AMD EPYC).", "Together these used 17 vCPU-minutes."]}}